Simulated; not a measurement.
{"formula": "Pd2Pt8Al", "space_group": "Immm", "property": "relaxed structure and formation energy", "method": {"name": "r²SCAN", "program": "our DFT code", "known_error": "On alloys and other crystals with few anions or none in our tests, it missed measured formation enthalpies by 0.05 eV per atom and volumes by 1.5% on average. Its competing phases and elements may have used any of our builds. Put on one zero, their energies agreed within 0.13 meV per atom in nine of ten, but about one magnetic run in fifty ended in another state."}, "notes": ["A learned potential took the relaxation's first steps, and DFT finished it. No distortion of lower symmetry was looked for, except any that an order of spins or orbitals brings, so the crystal may be unstable against one.", "The values with spin–orbit coupling rest on a further run, with no atom moved. All the others leave it out. In our tests on six compounds, our DFT code and VASP differed by 0.01 eV per atom on average in the coupling's effect on the formation energy.", "The hull is built from a list of measured and predicted phases of these elements, in the same method. Most of those were relaxed by a learned potential and then loosely by DFT, which in a few left the potential's cell as it was.", "In our tests the cohesive energies of 22 transition metals missed by 0.4 eV per atom on average, and a compound carries its elements' errors in proportion.", "The states at the Fermi level are averaged over about 0.1 eV.", "A label such as Pt1 counts that element's sites, in the structure's order.", "The formation energy is relative to fcc Pd (ferromagnetic in r²SCAN, unlike the real metal; the moments lower that metal by about 10 meV per Pd atom), fcc Pt and fcc Al.", "Our list of phases has no other structure of this formula, so none was compared."], "values": {"formation_energy_eV_per_atom": -0.21, "energy_above_hull_meV_per_atom": 81, "cohesive_energy_eV_per_atom": 5.41, "band_gap_eV": 0.0, "states_at_fermi_level_per_eV_per_atom": 0.84, "unenhanced_sommerfeld_coefficient_mJ_per_K2_per_mol_of_atoms": 1.98, "density_g_per_cm3": 17.24, "volume_Å3_per_atom": 15.77, "magnetic_order": "none", "formation_energy_with_spin_orbit_eV_per_atom": -0.195, "band_gap_with_spin_orbit_eV": 0.0, "states_at_fermi_level_with_spin_orbit_per_eV_per_atom": 0.84, "dimensions_of_bonding": 3, "is_polar": false, "nearest_neighbours_Å": {"Pd–Pt": 2.65, "Pt–Al": 2.7, "Pt–Pt": 2.71}, "neighbours": {"Pd": "10 Pt (2 at 2.65, 4 at 2.74 and 4 at 2.86 Å)", "Pt1": "2 Pd at 2.65 Å, 6 Pt (2 at 2.71 and 4 at 2.72 Å) and 2 Al at 2.72 Å", "Pt2": "2 Al at 2.70 Å, 8 Pt (2 at 2.71, 4 at 2.72 and 2 at 2.79 Å) and 2 Pd at 2.86 Å [cuboctahedron]", "Pt3": "7 Pt (4 at 2.72, 2 at 2.76 and 1 at 2.79 Å), 1 Al at 2.73 Å and 3 Pd (2 at 2.74 and 1 at 2.86 Å)", "Al": "12 Pt (4 at 2.70, 4 at 2.72 and 4 at 2.73 Å) [cuboctahedron]"}, "shortest_distances_of_other_pairs_Å": {"Pd–Pd": 3.6, "Al–Al": 3.84}, "lowest_mixture_of_other_formulas": [{"formula": "Pd2Pt5Al", "space_group": "I4/mmm", "share_of_atoms": 0.485, "formation_energy_eV_per_atom": -0.395, "structure_is_by_analogy": true}, {"formula": "Pt8Al", "space_group": "I4/mmm", "share_of_atoms": 0.273, "formation_energy_eV_per_atom": -0.34, "structure_is_from": "OQMD"}, {"formula": "PdPt3", "space_group": "Cmmm", "share_of_atoms": 0.242, "formation_energy_eV_per_atom": -0.03, "structure_is_from": "Alexandria"}], "energy_above_that_mixture_meV_per_atom": 81}, "structure": {"cell": {"a": 3.838, "b": 7.76, "c": 11.649}, "sites": [["Pd", "4i", 0, 0, 0.1546], ["Pt", "4g", 0, 0.2512, 0], ["Pt", "4j", 0.5, 0, 0.3368], ["Pt", "8l", 0, 0.2492, 0.3349], ["Al", "2c", 0.5, 0.5, 0]], "relaxed_in": "r²SCAN", "before_relaxation": {"source": "a calculated one from the Alexandria database", "space_group": "Immm", "cell": {"a": 3.873, "b": 7.849, "c": 11.703}, "sites": [["Pd", "4i", 0, 0, 0.1546], ["Pt", "4g", 0, 0.2523, 0], ["Pt", "4j", 0.5, 0, 0.3363], ["Pt", "8l", 0, 0.2489, 0.3349], ["Al", "2c", 0.5, 0.5, 0]]}}, "notes_on_the_results": {"notes": ["No lower state came from starting with parallel or opposed spins."]}, "run_times": {"relaxation_and_ground_state": ["The learned potential PET-MAD, first guess at the structure, which DFT may not use (11 atoms): 12 s on 4 vCPUs (AMD EPYC).", "Our DFT code, r²SCAN single point, 10 runs (11 atoms): from 19 s (189 k-points, light settings) to 53 s (189 k-points, spin-polarised, light settings) on 4 vCPUs (Intel Xeon), summing to 5.8 min.", "Our DFT code, r²SCAN single point, 2 runs (11 atoms, 189 k-points, spin-polarised, light settings): 18 to 23 s each on 16 vCPUs (Intel Xeon).", "Our DFT code, r²SCAN relaxation, 2 runs (11 atoms): 15 s (288 k-points, 7 steps) and 18 s (540 k-points, 4 steps) on 16 vCPUs (Intel Xeon).", "Our DFT code, r²SCAN single point with band energies (11 atoms, 288 k-points, bands at 192 k-points): 15 s on 16 vCPUs (Intel Xeon).", "Our DFT code, r²SCAN single point with density of states (11 atoms, 135 k-points, 1,080-point k-mesh for the density of states): 8 s on 16 vCPUs (AMD EPYC).", "Our DFT code, r²SCAN+SOC single point with density of states (11 atoms, 135 k-points, 1,080-point k-mesh for the density of states): 53 s on 16 vCPUs (Intel Xeon).", "Together these used 64 vCPU-minutes."]}}